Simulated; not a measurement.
{"formula": "Ni3SnSe2S2", "space_group": "C2", "property": "magnetic ground state among collinear orders", "method": {"name": "r²SCAN", "program": "dft", "known_error": "On metals of V to Ni other than oxides and halides in our tests, it told rightly whether a magnet has a net moment or is an antiferromagnet in 82 of 96, made strong magnets' net moments 14% too large on average, and gave moments to 13 of 22 that have no magnetic order. Its competing phases and elements may have used any of our builds. Put on one zero, their energies agreed within 0.13 meV per atom in nine of ten, but about one magnetic run in fifty ended in another state."}, "notes": ["The moments are spins alone, and a site's is that within a sphere whose radius is about 0.4 of its atom's shortest bond.", "A label such as Ni1 counts that element's sites, in the structure's order.", "The values with spin–orbit coupling rest on a further run, with no atom moved and the spins started along c. All the others leave it out.", "Plain r²SCAN's moments in the antiferromagnetic metals that we tested were about right where the measured ones are large, but 1 to 2 μB too high where those are about 2 μB or less. Plain r²SCAN also gives moments, small or large, to many metals that have no magnetic order.", "Without a U, r²SCAN can turn an insulating sulfide or selenide with moments into a metal, as r²SCAN did GaV₄S₈ in our tests, though most such metals had no gap in HSE06 either."], "caution": "Some of these results are doubtful; see the notes after them.", "structure": {"cell": {"a": 12.119, "b": 5.326, "c": 5.614, "beta": 119.75}, "sites": [["Ni", "2a", 0, 0, 0], ["Ni", "4c", 0.2335, 0.4208, 0.2124], ["Sn", "2b", 0, 0.4384, 0.5], ["Se", "4c", 0.1361, 0.7161, 0.3598], ["S", "4c", 0.1357, 0.1453, 0.881]], "relaxed_in": "r²SCAN", "starting_structure": "a calculated one from the Open Quantum Materials Database"}, "values": {"magnetic_order": "antiferromagnetic", "kind_of_order_is_decided_in_this_method": true, "net_moment_μB_per_formula_unit": 0.0, "site_moments_μB": {"Ni1": [0.83, -0.83], "Ni2": [0.94, -0.94, 0.89, -0.89], "Se": [0.05, -0.05], "S": [0.08, -0.08, 0.0]}, "with_spin_orbit": {"sizes_of_spin_moments_μB": {"Ni": {"from": 0.83, "to": 0.93}}}, "without_it_on_the_same_k_points": {"sizes_of_spin_moments_μB": {"Ni": {"from": 0.83, "to": 0.93}}}, "list_of_orders": [{"order": "the ground state's order (spins opposed in none of the Ni1–Ni2 pairs at 3.47 Å, half of the Ni2–Ni2 pairs at 3.67 Å, half of the Ni1–Ni2 pairs at 3.93 Å and all at 3.97 Å)", "energy_meV_per_magnetic_atom": -8.8}, {"order": "spins opposed in none of the Ni1–Ni2 pairs at 3.47 Å, none of the Ni2–Ni2 pairs at 3.67 Å, all of the Ni1–Ni2 pairs at 3.93 Å and none at 3.97 Å", "energy_meV_per_magnetic_atom": -5.0}, {"order": "spins opposed in all of the Ni1–Ni2 pairs at 3.47 Å, none of the Ni2–Ni2 pairs at 3.67 Å, none of the Ni1–Ni2 pairs at 3.93 Å and all at 3.97 Å (0.6 μB on Ni)", "energy_meV_per_magnetic_atom": -2.2}, {"order": "spins opposed in all of the Ni1–Ni2 pairs at 3.47 Å, none of the Ni2–Ni2 pairs at 3.67 Å, all of the Ni1–Ni2 pairs at 3.93 Å and all at 3.97 Å (0.6 μB on Ni)", "energy_meV_per_magnetic_atom": 0}]}, "ground_state": {"method": "r²SCAN", "program": "dft", "energy_above_hull_meV_per_atom": 109}, "notes_on_the_results": {"notes": ["By their coarse meshes of k-points, the list's energies can be several meV off.", "Spins are parallel out to 3.33 Å, and opposed in half of the Ni2–Ni2 pairs at 3.73 Å and in all of the Ni1–Ni2 pairs at 3.95 Å. The spins form (1 1 −1) layers 1.6 to 2.2 Å apart, two up and two down.", "This is the lowest state found from 11 collinear starts. The list's distances and energies, per Ni, are from rougher runs with fewer k-points, on the structure relaxed from parallel spins. With the two compared states relaxed and with the full k-points, this state lies 22 meV per Ni below the state that parallel spins led to. Some spins of a parallel start turned over by themselves, so there is no relaxed parallel state to compare with. The list leaves out further states, from +5.0 up.", "In its magnetic order, a distortion strains the crystal by up to 0.6% and shifts atoms by up to 0.01 Å, which is averaged out in the structure that is given."]}}